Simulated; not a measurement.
{"formula": "LaPt3Ge2", "space_group": "P6_3/mmc", "property": "optical response and colour of a metal", "method": {"name": "r²SCAN", "program": "dft", "known_error": "In our tests on 21 metals, its reflectance near 633 nm missed the measured one by 4 percentage points in the median, but by 19 to 28 in copper, TiN and AuAl₂, and in an earlier test by 38 in VN."}, "notes": ["The spectrum is that of independent particles, without local fields or spin–orbit coupling. The free electrons' damping isn't calculated, but taken as 0.1 eV. The transitions between bands are smeared by 0.1 eV, and their lifetimes, which would smooth peaks and dips, are left out.", "A reflectance is a flat surface's at normal incidence, and the colour is that of its mirror reflection in daylight. They and ε are means over polarisations. The film is free-standing and has that mean ε, and the sunlight is AM1.5G. The sphere is far smaller than the wavelength, and a value for a range is a mean over photon energy.", "r²SCAN misplaces the f levels of La, so the transitions from or to them are unreliable.", "The lowest plasmon is taken as the first energy at which ε₁ rises through zero with an ε₂ under 2, or under 5 if that zero is sharp. The strongest peak of energy loss can lie far higher. Over 8 eV ε₁ often grazes zero, so the plasmon can be many eV wide, and another zero could have counted. Its energy hasn't been tested against measurement."], "structure": {"cell": {"a": 4.327, "c": 13.906}, "sites": [["La", "2b", 0, 0, 0.25], ["Pt", "2a", 0, 0, 0], ["Pt", "4f", "1/3", "2/3", 0.0894], ["Ge", "4f", "1/3", "2/3", 0.606]], "relaxed_in": "r²SCAN", "starting_structure": "a calculated one from the Alexandria database"}, "values": {"unscreened_plasma_energy_of_free_electrons_eV": 5.16, "least_unscreened_plasma_energy_over_polarisations_eV": 3.07, "polarisation_of_plasmon_and_onset": "across c", "lowest_plasmon_eV": 13.64, "interband_onset_eV": null, "reflectance_percent": {"450 nm": 43, "550 nm": 49, "633 nm": 53, "650 nm": 54}, "permittivity_at_633_nm": {"ε1": -1.7, "ε2": 12}, "interband_ε2": {"0.5 eV": 74, "0.75 eV": 43, "1 eV": 29, "1.25 eV": 17, "1.5 eV": 12, "2 eV": 12, "3 eV": 12, "5 eV": 8.4}, "plasmonic_quality_−ε1/ε2_at_633_nm": 0.14, "colour_CIELAB": {"L*": 76, "a*": 0, "b*": 7, "C*": 7}, "sunlight_absorbed_by_an_opaque_piece_percent": 41, "daylight_through_a_10_nm_film_percent": 35, "width_of_hyperbolic_range_eV": 0.0, "absorption_of_a_small_sphere_in_water_um2_per_um3": {"400 to 700 nm": 20, "700 to 1350 nm": 5.6}, "mean_interband_ε2_from_800_to_2500_nm": 32}, "ground_state": {"method": "r²SCAN", "program": "dft", "energy_above_hull_meV_per_atom": 90, "magnetic_order": "none"}, "notes_on_the_results": {"notes": ["The free electrons' plasma energy is 5.16 eV (5.9 across c and 3.1 along c). The plasmon is given for light polarised across c, where the crystal conducts best. That polarisation's ε₁ first rises through zero at 2.87 eV, but with an ε₂ of 8.3 that is too damped to count as a plasmon. The lowest zero that is sharp, or has little loss, is the plasmon at 13.64 eV.", "Up to 8 eV, the mean ε₂ of the transitions between bands has local peaks of 11 at 4.5 eV and 8.3 at 7.5 eV. For light polarised across c, the ε₂ of the transitions between bands is already over 1 at 0.3 eV, the lowest energy that is looked at, so no onset is given. A clear window, in which it stays under 1 just above the plasmon, is looked for only where the plasmon lies under 5 eV.", "At 633 nm, by axis, ε is −6.8 + 12i across c and 8.5 + 13i along c. Depending on the polarisation, it reflects 60% across c and 40% along c, a contrast of 19 points by the unrounded values.", "The absorption of a small sphere of it in water has no strong, clear peak between 0.5 and 5 eV, but rises to 51 μm² per μm³ by 5 eV. The sphere's plasmon needs ε₁ near −3.5 and a small ε₂.", "From 0.62 eV to 2.86 eV, ε₁ is negative for one polarisation and positive for another, and that is the widest of several such stretches. But to count as hyperbolic it has to be larger in size than ε₂ in both, and no such range is 0.05 eV wide. Within that stretch it comes nearest at 1.90 eV, where ε is −7.5 + 13i across c and 7.6 + 13i along c.", "The remaining notes are on the crystal's structure and ground state.", "Another structure of this formula, one from Alexandria in space group C2/m, lies 76 meV per atom below the crystal."]}, "run_times": {"this_property": ["r²SCAN single point with independent-particle optics (12 atoms, 400 k-points, 216 bands, k·p interpolation between the k-points): 2.7 min on 4 vCPUs (Intel Xeon)."]}}